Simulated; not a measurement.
{"formula": "Ge2SiS4", "space_group": "P2_1/c", "property": "refractive index and optical absorption", "method": {"name": "r²SCAN+rVV10 by independent particles, moved to HSE06's gap, without excitons, local fields, phonons or spin–orbit coupling", "program": "dft", "known_error": "In our tests on 54 crystals with direct gaps over 1.2 eV, it missed the refractive index measured below the gap by 3% on average, while Abbe numbers were about a quarter too high, and absorption near the edge was often only half the measured."}, "notes": ["Local fields would lower the index and the absorption most for light polarised perpendicular to its chains.", "The onsets share the error of HSE06's gap. In our tests on 150 semiconductors to which it gave 1 to 4 eV, HSE06 missed the measured gap by 0.3 eV on average, and was up to about 1 eV too narrow in ionic ones.", "Coordinates of k are in the reciprocal axes of the conventional cell.", "The remaining notes are on the crystal's structure and ground state.", "The gap in r²SCAN+rVV10 is typically 20 to 30% too narrow, by our tests."], "structure": {"cell": {"a": 8.015, "b": 8.38, "c": 10.923, "beta": 117.37}, "sites": [["Ge", "4e", 0.0347, 0.1679, 0.2803], ["Ge", "4e", 0.4754, 0.747, 0.9026], ["Si", "4e", 0.1997, 0.7179, 0.5298], ["S", "4e", 0.0659, 0.1902, 0.6043], ["S", "4e", 0.1939, 0.6237, 0.7101], ["S", "4e", 0.2487, 0.5411, 0.4064], ["S", "4e", 0.4319, 0.6296, 0.0857]], "relaxed_in": "r²SCAN+rVV10", "starting_structure": "a guess, made by putting other elements into another crystal's structure, and relaxing or resizing it with learned potentials"}, "values": {"refractive_index_at_long_wavelengths": 2.58, "electronic_permittivity": 6.64, "refractive_index_at_589_nm": 2.76, "refractive_index_at_589_nm_by_polarisation": {"along b": 2.69, "nearly perpendicular to the bc plane": 2.75, "at 3° from c": 2.83}, "birefringence_at_long_wavelengths": 0.117, "birefringence_at_589_nm": 0.131, "abbe_number": 11, "onset_of_direct_absorption_at_1_per_μm_eV": 3.23, "onset_above_band_gap_eV": 0.18, "onset_of_direct_absorption_at_10_per_μm_eV": 3.51, "direct_absorption_at_589_nm_per_μm": 0, "efficiency_of_an_ideal_solar_cell_0.5_μm_thick_by_direct_absorption_percent": 2.6}, "ground_state": {"method": "r²SCAN+rVV10", "program": "dft", "energy_above_hull_meV_per_atom": 56, "magnetic_order": "none"}, "notes_on_the_results": {"notes": ["Every transition is moved up by 0.53 eV, which makes the least direct gap 3.13 eV, as in HSE06. The band gap in HSE06 is 3.04 eV, and without phonons nothing is absorbed between the two.", "The transition across r²SCAN+rVV10's least direct gap, at a point near k = (0.43, 0.28, 0.16), is weak: its Kane energy 2|p|²/m is 0.03 eV, as a mean over polarisations. The first transition at that point whose mean Kane energy is 1 eV or more lies 0.98 eV higher.", "Some polarisation reaches 1 per μm at 3.20 eV, and at 3.29 eV all of them do, a spread of 0.09 eV. The first polarisation lies at 59° from c and the last at 29° from c, 88° apart.", "Up to 10 eV, the mean ε₂, smoothed, has a peak of 11 at 5.0 eV.", "Sunlight (AM1.5G) offers 1.6 mA/cm² above the band gap of 3.04 eV, of which a film 500 nm thick on a mirror, with no reflection at its front, absorbs 1.0 by direct transitions. With only the radiative loss of a perfect absorber with that gap, a film's efficiency would be 2.6%."]}, "run_times": {"this_property": ["HSE06 single point with band energies (28 atoms, 20 k-points, bands at 3 k-points): 37 s on 32 vCPUs (AMD EPYC).", "r²SCAN+rVV10 single point with independent-particle optics, 2 runs (28 atoms, 24 k-points): 23 s (1 k-point for the optics, 54 empty bands) and 13 min (120 empty bands) on 16 vCPUs (AMD EPYC).", "Together these used 3.9 vCPU-hours."]}}